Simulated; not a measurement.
{"formula": "Cu2ZnSiS4", "space_group": "Pmn2_1", "property": "band gap's change with temperature", "method": {"name": "the non-adiabatic theory of Allen, Heine and Cardona, with r²SCAN's electrons and harmonic phonons from displaced atoms in a supercell, and a learned potential's thermal expansion", "program": "VASP 6.6.1, with our DFT code for the Born charges, the electronic permittivity and the expansion's effect on the gap; UPET 0.3.1 for the learned potentials; phonopy 4.13.0 to test the phonons; and our own scripts for the force constants, the longest polar waves, Fröhlich's estimate and the expansion", "known_error": "In our tests on tetrahedral group IV, III–V and II–VI semiconductors, 12 slopes near 300 K were typically 12% off measurement, mostly too gentle, and 15 zero-point shifts 40% off (most against the values in Miglio et al., arXiv:2011.12765), mostly too large in size, but other crystals may err far more: in LiH the method missed nearly all of the gap's measured fall from 0 to 300 K."}, "notes": ["Each shift, and each change of the cell, is from the static crystal, whose atoms are at rest. A band edge's shift is positive upward in energy. The edges' wave vectors are the ground state's, and a real or warm crystal may order its valleys otherwise. Excitons, spin–orbit coupling and the phonons' anharmonicity are left out.", "The thermal expansion is by the quasi-harmonic approximation to first order, in the learned potential PET-OMAD, on a structure that the potential relaxed and DFT didn't. Its strains are put on the cell that is given, and DFT gives their effect on the gap.", "Such potentials' expansions are typically 10 to 20% off measurement, and sometimes far more, and they often err on which axis expands more.", "The phonons were calculated in one supercell, of 64 atoms and with one wave vector for its electrons, and interpolated to a mesh of 10×12×12, with a correction for longer polar waves.", "The interpolation has the atoms' dipoles but not their quadrupoles, which overstates the piezoelectric coupling to sound, and can steepen the gap's fall by a few hundredths of a meV/K.", "The real gap of some compounds of Cu widens with warming. If this is such a crystal, even the slope's sign may be wrong. After our tests, and with our DFT code, this method gave PbTe +0.03 meV/K in all and −0.08 at a fixed lattice, against a measured +0.3 to +0.5 (quoted in arXiv:1809.02643).", "Fröhlich's binding, αħω, is what the field of the polar phonons alone would give a carrier at its band edge, and is only for comparison. Its mass is the square of the mean of √m over directions and over the edge's bands, a polar phonon's energy from the edge.", "The gap at 300 K is the ground state's gap plus the shift, so it has that gap's error.", "The remaining notes are on the crystal's structure and ground state.", "r²SCAN puts Cu's and Ag's filled d levels too high, so such a compound's gap is typically 0.6 to 1.1 eV too narrow, and can close."], "values": {"slope_at_300_K_meV_per_K": -0.4, "zero_point_shift_meV": -121, "shift_at_300_K_meV": -187, "change_from_0_to_300_K_meV": -66, "band_gap_at_300_K_in_r²SCAN_eV": 1.6, "by_vibrations_at_a_fixed_lattice": {"slope_at_300_K_meV_per_K": -0.28, "zero_point_shift_meV": -90, "shift_at_300_K_meV": -139}, "by_thermal_expansion": {"slope_at_300_K_meV_per_K": -0.12, "zero_point_shift_meV": -31, "shift_at_300_K_meV": -49}, "valence_edge_at_a_fixed_lattice": {"at": "Γ", "slope_at_300_K_meV_per_K": 0.03, "zero_point_shift_meV": 31, "shift_at_300_K_meV": 33}, "conduction_edge_at_a_fixed_lattice": {"at": "Γ", "slope_at_300_K_meV_per_K": -0.25, "zero_point_shift_meV": -59, "shift_at_300_K_meV": -106}, "frohlich_coupling": {"hole": 0.7, "electron": 0.35}, "frohlich_binding_meV": {"hole": 28, "electron": 14}, "frohlich_mass_m_e": {"hole": 1.2, "electron": 0.27}, "mean_electronic_permittivity": 6.7, "mean_static_permittivity": 8.8, "mean_polar_phonon_meV": 40, "mean_phonon_meV": 30, "rms_displacement_along_one_axis_pm": {"Si": {"0 K": 4.7, "300 K": 7.9}, "S": {"0 K": 4.8, "300 K": 8.6}, "Cu": {"0 K": 5.2, "300 K": 11.4}, "Zn": {"0 K": 4.8, "300 K": 10.3}}, "volume_change_in_a_learned_potential_percent": {"0 K": 0.67, "300 K": 1.15}, "axes_change_at_300_K_in_a_learned_potential_percent": {"a": 0.17, "b": 0.52, "c": 0.46}}, "measured": ["The measured band gap is 2.97 eV, an indirect gap, at room temperature, by optical absorption and surface photovoltage, on a single crystal, taken here to be of the form with space group Pmn2_1 (Levcenco et al., Journal of Applied Physics, 2010).", "A measured gap includes the effects of vibrations and of spin–orbit coupling, which usually narrow it, and an optical one is lower again by the exciton's binding. Where the gap is indirect, a value that isn't said to be direct or indirect may be the lowest direct gap.", "Measured: band gap 2.94 eV (orthorhombic, wurtzite-derived).", "Measured: band gap 3.04 eV (orthorhombic, wurtzite-derived)."], "structure": {"cell": {"a": 7.311, "b": 6.411, "c": 6.116}, "sites": [["Cu", "4b", 0.248, 0.1718, 0], ["Zn", "2a", 0, 0.3482, 0.4907], ["Si", "2a", 0, 0.6703, 0.9897], ["S", "2a", 0, 0.3554, 0.8739], ["S", "2a", 0, 0.6803, 0.3405], ["S", "4b", 0.2371, 0.8341, 0.8712]], "relaxed_in": "r²SCAN", "starting_structure": "a measured one from the Crystallography Open Database"}, "ground_state": {"method": "r²SCAN", "program": "our DFT code", "energy_above_hull_meV_per_atom": 0, "band_gap_eV": 1.79, "magnetic_order": "none"}, "notes_on_the_results": {"notes": ["A second learned potential, PET-MAD, gives its own expansion, likewise of a structure that it relaxed, which moves the gap by −35 meV at 0 K and −65 meV at 300 K, with a slope of −0.164 meV/K.", "Halving that mesh moves the shifts at 0 and 300 K by 9 and 2 meV, and the slope by 0.04 meV/K.", "In VASP's runs for the vibrations, the gap between the wave vectors of the ground state's edges is 1.81 eV before any shift."]}, "run_times": {"this_property": ["Our DFT code, r²SCAN single point, 8 runs (16 atoms): from 20 s (54 k-points) to 50 s (150 k-points) on 4 vCPUs, summing to 4.8 min.", "Our DFT code, r²SCAN DFPT permittivity and Born charges with their ground state (16 atoms, 54 k-points, 360-point k-mesh for the field's response in a reduced basis): 7.2 min on 16 vCPUs (Intel Xeon).", "The learned potential PET-OMAD, relaxation, and quasi-harmonic phonons in supercells (16-atom unit cell): 3.6 min on 4 vCPUs (AMD EPYC).", "Our DFT code, r²SCAN single point with band energies, 7 runs (16 atoms, 36 k-points, bands at 47 k-points): 11 to 26 s each on 16 vCPUs, summing to 2.1 min.", "Our DFT code, r²SCAN single point with band energies (16 atoms, 36 k-points, bands at 7 k-points): 19 s on 4 vCPUs (AMD EPYC).", "The learned potential PET-MAD, relaxation, and quasi-harmonic phonons in supercells (16-atom unit cell): 3.0 min on 4 vCPUs (Intel Xeon)."]}}